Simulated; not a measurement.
{"conductor": "Al (fcc)", "boundary": "Σ83 (119)[1-10] symmetric tilt boundary", "disorientation_deg": 17.9, "series": ["The resistance of grain boundaries in Al (fcc): symmetric tilt about [1-10]", "The resistance of the Σ83 (119)[1-10] symmetric tilt boundary in cubic conductors"], "method": "Landauer transmission at zero bias between two semi-infinite perfect crystals, from plane-wave PAW DFT in our DFT code, in r²SCAN, PBEsol and LAK (the meta-GGA of Lebeda, Aschebrock and Kümmel), all on one structure. The junction's potential comes from a slab of 126 atoms, with about 15 Å or more of each crystal, k-points that span 38 Å or more, a Gaussian smearing of 0.1 eV and no search for lower electronic states. Each crystal's potential comes from a bulk run of its own. The plane waves fade out smoothly around 300 eV in r²SCAN, 300 eV in PBEsol and 570 eV in LAK. The conductance per area, G, is averaged over the electrons' energies at 300 K, with the atoms at rest, and is summed over 1,436 inequivalent k-points in r²SCAN, which the program refined. With G₁ and G₂ the perfect crystals' ballistic conductances, the specific resistance is 1/G − (1/G₁ + 1/G₂)/2, a formula that takes the arriving electrons' directions to be randomised. 1 fΩ m² is 10⁻¹⁵ Ω m². In r²SCAN, PBEsol and LAK we left out the program's second self-consistent run, at 300 K and on refined k-points.", "structure_found_by": "The clean boundary is flat, ordered and at 0 K. 2,806 trials on interatomic potentials, ranked by the learned potential PET-MAD, proposed its forms. r²SCAN relaxed the best in a periodic bicrystal, whose boundaries are about 13 Å apart, and this is the lowest that ended soundly, or the simplest that ties with it. It was then set between two perfect crystals at r²SCAN's lattice, which were held at the offset of that bicrystal's grains, and r²SCAN relaxed the 26 Å between them again, in a slab with about 7 Å or more of each.", "tests": "On 15 ordered grain boundaries in 11 conductors, 25 Å of each crystal in the slab changed the resistance by at most 0.5%. Relaxing a region about 10 Å thicker around each of those boundaries changed its resistance by at most 2%. As a second code, SIESTA with TBtrans repeated 200 of our smaller ordered boundaries in PBEsol, on the same structures and by the same formula. Of those, 95 had a guest, and 183 were drawn at random. It gave no result on 2 more. Our DFT code's whole resistance differed from SIESTA's by a median 1.3%, and by at most 20%.", "lab_check": "This method missed its lab check. As a share of what measured polycrystals show for each boundary crossed, which is itself uncertain by up to twofold, the median resistance of clean coincidence boundaries was about 90% in Al, 20% in Cu and 20% in Ni. Against less certain measurements it was about 50% in Au and 80% in Mo. Aluminium's coherent twin resisted 9 times as much as in its one measurement, in each of two programs. Earlier studies by this method missed too, as real boundaries in bulk metals resisted more than the calculated ones.", "results": {"r²SCAN": {"specific_resistance_fOhm_m2": 0.301, "conductance_per_fOhm_m2": 1.016, "perfect_crystal's_ballistic_conductance_per_fOhm_m2": 1.46, "percent_of_channels_reflected": 30.6, "program's_estimate_of_the_k_sum's_error_in_the_conductance_percent": 0.6}, "PBEsol": {"specific_resistance_fOhm_m2": 0.266, "conductance_per_fOhm_m2": 1.091, "perfect_crystal's_ballistic_conductance_per_fOhm_m2": 1.54, "percent_of_channels_reflected": 29.0, "program's_estimate_of_the_k_sum's_error_in_the_conductance_percent": 0.6}, "LAK": {"specific_resistance_fOhm_m2": 0.31, "conductance_per_fOhm_m2": 0.9942, "perfect_crystal's_ballistic_conductance_per_fOhm_m2": 1.44, "percent_of_channels_reflected": 30.8, "program's_estimate_of_the_k_sum's_error_in_the_conductance_percent": 0.6}}, "range_across_methods_as_percent_of_their_mean": 15.1, "resistivity_that_one_such_boundary_across_a_line_every_10_nm_would_add_uOhm_cm": {"r²SCAN": 3.01, "PBEsol": 2.66, "LAK": 3.1}, "copper_calculated_likewise": {"boundary": "Σ83 (119)[1-10] symmetric tilt boundary", "specific_resistance_fOhm_m2": {"r²SCAN": 0.109, "PBEsol": 0.11, "LAK": 0.112}, "this_boundary's_over_that": {"r²SCAN": 2.8, "PBEsol": 2.4, "LAK": 2.8}}, "the_boundary": {"about": "In r²SCAN, for the clean boundary in the periodic bicrystal. A bond joins atoms within 3.41 Å. An atom is disturbed if its neighbours lie, as a root mean square, over a tenth of the shortest bond from their places in either grain.", "lattice_constants_A": [3.995, 3.995, 3.995], "energy_J_m2": 0.595, "excess_volume_A3_per_A2": 0.29, "repeat's_area_A2": 36.3, "the_boundary's_plane_is": "a glide plane", "disturbed_atoms_per_nm2": 38.5, "net_bonds_missing_per_nm2": 8.3, "shortest_distances_A": {"bicrystal": {"Al–Al": 2.62}, "bulk": {"Al–Al": 2.82}}}, "its_electrons": {"method": "r²SCAN", "percent_reflected_at_0.15_eV_below_the_Fermi_level_at_it_and_0.15_eV_above": [30, 31, 30]}, "structure": {"repeat_in_the_plane_A": [[2.8246, 0.0, 0.0], [1.4123, 12.8669, 0.0]], "lower_crystal": {"fills_the_heights_below_A": 0.584, "vectors_A": [[-2.8246, 0.0, 0.0], [1.4123, -12.8669, 0.0], [0.0, 2.7904, 0.4385]], "atoms_A": [["Al", 2.472, 1.822, 6.503]]}, "atoms_between_A": [["Al", 1.06, 4.161, 0.817], ["Al", 1.061, 6.948, 1.25], ["Al", 3.884, 9.732, 1.68], ["Al", 3.884, 12.521, 2.106], ["Al", 2.472, 2.456, 2.549], ["Al", 2.477, 5.251, 3.006], ["Al", 2.475, 8.029, 3.442], ["Al", 2.469, 10.808, 3.87], ["Al", 1.057, 0.741, 4.283], ["Al", 1.066, 3.558, 4.751], ["Al", 1.069, 6.346, 5.214], ["Al", 1.062, 9.103, 5.65], ["Al", 3.868, 11.891, 6.039], ["Al", 2.472, 1.837, 6.447], ["Al", 2.493, 4.674, 6.971], ["Al", 2.497, 7.417, 7.454], ["Al", 2.455, 10.181, 7.842], ["Al", 1.026, 0.129, 8.182], ["Al", 1.076, 2.94, 8.608], ["Al", 1.149, 5.738, 9.274], ["Al", 1.068, 8.481, 9.694], ["Al", 3.831, 11.312, 9.969], ["Al", 2.36, 1.24, 10.323], ["Al", 2.631, 3.89, 10.836], ["Al", 2.634, 6.836, 11.661], ["Al", 2.466, 9.703, 11.79], ["Al", 2.207, 12.566, 12.103], ["Al", 1.371, 4.698, 12.985], ["Al", 1.993, 1.956, 13.038], ["Al", 1.287, 8.39, 13.852], ["Al", 3.49, 11.132, 13.905], ["Al", 2.913, 6.133, 14.786], ["Al", 3.173, 3.269, 15.099], ["Al", 0.516, 0.403, 15.229], ["Al", 1.925, 10.324, 16.053], ["Al", 1.653, 7.673, 16.566], ["Al", 1.713, 4.879, 16.921], ["Al", 1.774, 2.048, 17.196], ["Al", 3.268, 12.171, 17.615], ["Al", 3.194, 9.373, 18.282], ["Al", 3.145, 6.562, 18.708], ["Al", 3.161, 3.748, 19.048], ["Al", 0.378, 0.984, 19.435], ["Al", 1.787, 11.108, 19.919], ["Al", 1.766, 8.271, 20.443], ["Al", 1.75, 5.458, 20.85], ["Al", 1.768, 2.67, 21.24], ["Al", 3.188, 12.779, 21.676], ["Al", 3.185, 9.992, 22.138], ["Al", 3.176, 7.175, 22.607], ["Al", 3.176, 4.375, 23.019], ["Al", 0.356, 1.596, 23.448], ["Al", 1.771, 11.685, 23.883], ["Al", 1.766, 8.889, 24.34], ["Al", 1.765, 6.087, 24.784], ["Al", 1.766, 3.298, 25.21], ["Al", 1.767, 0.514, 25.64], ["Al", 3.179, 10.594, 26.072]], "upper_crystal": {"fills_the_heights_above_A": 26.306, "vectors_A": [[2.8246, 0.0, 0.0], [-1.4123, 12.8669, 0.0], [0.0, -2.7904, 0.4385]], "atoms_A": [["Al", 1.765, 11.045, 19.948]]}}, "run_times": ["r²SCAN relaxation between two leads, in our DFT code (90 atoms): 9 s on one H100.", "r²SCAN transmission in our DFT code (126 atoms): 85 s on one H100.", "PBEsol transmission in our DFT code (126 atoms): 84 s on one H100.", "LAK transmission in our DFT code (126 atoms): 109 s on one H100."]}